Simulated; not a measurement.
{"formula": "Zr6Rh5Ir", "space_group": "Immm", "property": "Mössbauer parameters", "of": {"nucleus": "193Ir"}, "method": {"name": "r²SCAN", "program": "dft", "known_error": "These runs use's own PAW data, which differ from the ground state's."}, "notes": ["Spin–orbit coupling is left out, which can move the gradients at and beside Ir. In our tests it moved some heavy elements' by next to nothing, and Bi's in Bi₂Se₃ by over half."], "values": {"sites": {"Ir": {"isomer_shift_mm_per_s": 2.5, "quadrupole_splitting_mm_per_s": 0.32, "Vzz_1e21_V_per_m2": 2.03, "asymmetry": 0.32, "Vzz_axis": "along a"}}}, "structure": {"cell": {"a": 4.604, "b": 6.577, "c": 14.057}, "sites": [["Zr", "4g", 0, 0.2544, 0], ["Zr", "8l", 0, 0.2466, 0.3351], ["Rh", "2b", 0, 0.5, 0.5], ["Rh", "4i", 0, 0, 0.1615], ["Rh", "4j", 0.5, 0, 0.3185], ["Ir", "2c", 0.5, 0.5, 0]], "relaxed_in": "r²SCAN", "starting_structure": "a calculated one from the Alexandria database"}, "ground_state": {"method": "r²SCAN", "program": "dft", "energy_above_hull_meV_per_atom": 80, "magnetic_order": "none"}, "notes_on_the_results": {"notes": ["The parameters are for atoms at rest. Velocities are for the γ ray of 73 keV. The splitting has the sign of eQVzz, for the ground level's tabulated quadrupole moment Q of +751 mb (Stone, IAEA, INDC(NDS)-0833, 2021).", "At Ir, a coarser mesh of k-points changes the quadrupole splitting by 0.06 mm/s.", "By Löwdin's projections in the DFT code, Ir's d orbitals hold 8.03 electrons, and dxy + dx²−y² − (dxz + dyz)/2 − dz² is 0.00, with z along the axis of Vzz. These counts move charge from anions to cations, so they compare only between sites with like neighbours, and to about 0.03 electron. A positive imbalance makes Vzz more positive, but uneven p orbitals, which aren't counted, often outweigh it.", "The isomer shift is against Ir metal, from the density at the nucleus by a straight line that is fitted to the measured shifts of 7 sites. So few sites make the known error itself unsure, and five of them are complex ions, which we calculated in salts of our own choice."]}, "run_times": {"this_property": ["r²SCAN single point with electric field gradients (12 atoms, 960 k-points): 38 s on 4 vCPUs (AMD EPYC).", "r²SCAN single point with electric field gradients on a coarser k-mesh as a check (12 atoms, 432 k-points): 1.9 min on 4 vCPUs (Intel Xeon).", "r²SCAN single point (12 atoms, 480 k-points): 14 s on 16 vCPUs (AMD EPYC).", "Together these used 14 vCPU-minutes."]}}